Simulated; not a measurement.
{"formula": "Ti5CuZn4", "space_group": "Pmma", "property": "magnetic moments under pressure", "method": {"name": "r²SCAN, from cells of slightly less and more volume with the shape and atoms relaxed, at 0 K", "program": "dft", "known_error": "In our tests of r²SCAN on three strongly magnetic metals, the net moment's fall with pressure was within 12% of the measured one in two of them, but three times too small in YFe₂, and in 29 crystals whose d ln m/d ln V was 1 or more, another meta-GGA found no magnetic order in half, and typically differed by a factor of two in the rest."}, "notes": ["The remaining notes are on the crystal's structure and ground state.", "r²SCAN can give a metal moments that are too large, or that the real one lacks, and can choose the wrong order."], "caution": "The crystal's structure or ground state is in some doubt; see the notes after the results.", "structure": {"cell": {"a": 4.436, "b": 14.586, "c": 4.706}, "sites": [["Ti", "2e", 0.25, 0, 0.1809], ["Ti", "4k", 0.25, 0.2023, 0.1828], ["Ti", "4k", 0.25, 0.4055, 0.1881], ["Cu", "2f", 0.25, 0.5, 0.6686], ["Zn", "4k", 0.25, 0.1009, 0.6743], ["Zn", "4k", 0.25, 0.3042, 0.677]], "relaxed_in": "r²SCAN", "starting_structure": "a calculated one from the Alexandria database"}, "values": {"log_moment_slope_with_log_volume": 0.9, "hydrostatic_bulk_modulus_GPa": 116}, "ground_state": {"method": "r²SCAN", "program": "dft", "energy_above_hull_meV_per_atom": 31, "magnetic_order": "antiferromagnetic", "kind_of_order_is_decided_in_this_method": false}, "notes_on_the_results": {"notes": ["With 2% less and more volume (steps of 0.02 in ln V), and the shape and atoms relaxed, in the same magnetic order, the pressure changes by +2.42 and −2.22 GPa, which is a bulk modulus of 116 GPa. Each 1% of volume changes a by 0.31%, b by 0.38% and c by 0.31%.", "The integral of the spin density's size, which is 0.60 μB per atom, changes by −1.84% when squeezed and by +1.77% when stretched, so d ln m/d ln V is 0.90.", "The remaining notes are on the crystal's structure and ground state.", "The crystal's relaxation began in space group P4/mmm with 10 atoms in the primitive cell, and didn't keep that symmetry.", "The magnetic order is undecided, since the lowest states are too close to rank with confidence.", "Against the structure on which the magnetic orders were first compared, the lowest one's relaxation strains the crystal by up to 3.0% and shifts atoms by up to 0.37 Å."]}, "run_times": {"this_property": ["r²SCAN relaxation in a fixed cell, 6 runs (40 atoms, 162 k-points, spin-polarised): from 2.3 min (1 step) to 6.1 min (4 steps) on 16 vCPUs (Intel Xeon), summing to 22 min."]}}